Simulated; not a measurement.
{"formula": "SrCuAs", "space_group": "P6_3/mmc", "property": "pair of antisites", "of": {"defect": "As and Cu on each other's sites", "charge": 0}, "method": {"name": "r²SCAN supercell, relaxed in a fixed cell", "program": "dft", "known_error": "It wasn't checked against measurement; in our tests larger cells changed it by up to 0.52 eV, and may change it by more where the two atoms aren't neighbours or leave their sites."}, "notes": ["Two nearby atoms of unlike elements, from among As, Cu and Sr, were exchanged in a supercell of 60 atoms that repeats every 11.2 Å, and all atoms were relaxed in the fixed cell.", "Only the neutral defect was calculated, though in a crystal with a gap a charged one may cost less."], "caution": "The crystal's structure or ground state is in some doubt; see the notes after the results.", "values": {"energy_to_exchange_two_nearby_atoms_eV": 2.87}, "structure": {"cell": {"a": 4.248, "c": 8.566}, "sites": [["Sr", "2a", 0, 0, 0], ["Cu", "2c", "1/3", "2/3", 0.25], ["As", "2d", "1/3", "2/3", 0.75]], "relaxed_in": "r²SCAN", "starting_structure": "a calculated one from the Materials Project"}, "ground_state": {"method": "r²SCAN", "program": "dft", "energy_above_hull_meV_per_atom": 0, "magnetic_order": "none"}, "notes_on_the_results": {"notes": ["The cheapest pair that stays exchanged is As–Cu (2.45 Å), whose exchange takes 2.87 eV.", "The mean distance to the atoms that were nearest to each site goes from 2.45 to 2.37 Å with Cu on As's site (2 Cu and 1 As, which end at 2.27 to 2.44 Å) and from 2.45 to 2.64 Å with As on Cu's site (1 Cu and 2 As, which end at 2.27 to 3.06 Å). Those atoms are each site's nearest before the swap, and needn't be so afterwards.", "The crystal's gap in r²SCAN is 0.11 eV, and the swap leaves no level deep in it, and no free electrons or holes.", "A learned potential (PET-OMat) gave DFT its first guesses, and found no other low minimum by pushing the atoms around this pair, leaving aside any in which it goes back. Also relaxed: Cu–Sr (5.35 Å), 2.14 eV higher; As–Sr (5.35 Å), 5.68 eV higher. Cu–Sr (3.26 Å) and As–Sr (3.26 Å) don't count, since on relaxing one of the two atoms goes back to its own site. But the exchange of Cu–Sr (3.26 Å) then leaves another defect, with an atom of Cu 2.4 Å from the nearest Cu site. That takes only about 2.2 eV, on the relaxation's k-points and with no further check, so the crystal may disorder more easily than its swap suggests.", "The remaining notes are on the crystal's structure and ground state.", "In r²SCAN, a gap as narrow as this crystal's is often half the real one, or less."]}, "run_times": {"this_property": ["The learned potential PET-OMat, relaxations of a supercell with an antisite pair, 2 runs (60 atoms): 45 s (3 defect positions) and 68 s (2 defect positions) on 16 vCPUs (AMD EPYC).", "r²SCAN relaxation in a fixed cell, 8 runs (60 atoms, 8 k-points): from 42 s (4 steps) to 2.6 min (15 steps) on 16 vCPUs (AMD EPYC), summing to 13 min.", "r²SCAN single point, 14 runs (60 atoms): from 47 s to 2.9 min (both of those: 8 k-points, spin-polarised) on 16 vCPUs (AMD EPYC), summing to 21 min.", "r²SCAN single point, 2 runs (6 atoms): 12 s (80 k-points) and 21 s (360 k-points) on 4 vCPUs (AMD EPYC).", "Together these used 9.5 vCPU-hours.", "Its runs, timed or not, include those on the perfect crystal."]}}